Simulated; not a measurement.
{"step": "SiCl4* → SiCl3* + Cl*", "covered_by": "CH3O*, 10 in the cell, or 6.5 a nm²", "face": "TaSi₂(10-12)", "about": "Part of a network of reactions for the thermal atomic layer deposition of TaSi2 on itself. The slab was cut from the crystal at rev-vdW-DF2's lattice (a = 4.800, c = 6.586 Å), and is 7.6 Å thick, with its lowest 52% of atoms held and Si outermost. In rev-vdW-DF2 it had the lowest surface energy of 24 endings of 6 low-index faces that aren't polar, each in its smallest cell, at chemical potentials midway between those of the film's equilibria with its two neighbouring solids. In rev-vdW-DF2's tests of this slab with Cl, CO and an adatom, a finer k-mesh than the energies' moved an energy of adsorption by up to 0.009 eV (0.6%), a wider cell (where the site was the same) by 0.01 eV (0.7%), and more held layers by 0.06 eV (3.8%), where the percentages are of those energies' mean size.", "method": "Plane-wave PAW DFT in our DFT code. rev-vdW-DF2 made the structures and vibrations, from starts that learned potentials proposed, and r²SCAN+rVV10, optB88-vdW and RPBE are single points on those structures. optB88-vdW is close kin to rev-vdW-DF2, so their agreement shows little. RPBE has no dispersion, so it binds large fragments too weakly, to the slab and to each other. A star marks what is adsorbed. Energies are electronic, with no zero-point energy unless they say so. PET-MAD ran with D3 dispersion. The slab is Ta27Si60, with its lowest 45 atoms held, in a cell of 1.53 nm² by 30 Å, with a dipole correction. Its k-mesh is 2×2 shifted for structures and 3×3 shifted for energies, which are extrapolated from a Gaussian smearing of 0.2 eV. Each energy had a search for lower electronic states. rev-vdW-DF2's also tested for a magnet, and the other methods have spin only where it found one. In a bond or a structure the slab's atoms are marked (s) and the layer's (l), and z is from the slab's highest atom under the layer alone. Atoms count as bonded within 1.22 times the sum of their covalent radii plus 0.1 Å, and hollows of different stacking aren't told apart. Wavenumbers are with the slab held still, so by the reduced mass the stretch of a bond to one of its atoms is too low, by up to about half where that atom is much the lighter. The layer is held still too, so the stretch of a heavy atom's bond to one of its light atoms can be several times too low. The layer's copies are spectators, and whatever the equation names is added to them. Every structure has that same count, which stay whole on the slab but are arranged anew, and its energy is taken against the layer alone, as its own search arranged it, which needn't be the lowest way. What is added can squeeze the spectators into the rest of a small cell, which can cost more than on a wide face at this coverage. Only a metal atom that is added, bare or in a complex, may bond to spectators, and not if one of its ligands is their like. Any other bond to one counts as another species, and so as another step. Whether such a layer would form, or last at a process's temperature, isn't tested here. Each reactant and product is at its lowest found, in a cell of its own with the whole layer. But SiCl4* was sought by landing the free molecule, so a lower form may lie behind a barrier. A path may pass through such a form, and the values still count from the given one.", "the_layer_alone_in_rev-vdW-DF2": {"copies_by_their_bonds": {"O to 1 Si and 1 Ta": 6, "O to 1 Si": 4}}, "search": "The learned potential PET-MAD began 18 scans and 40 guesses with the bonds half made, tried tops in 112 further arrangements of the spectators, and refined the lowest. DFT tried 2 of its lowest paths, and a lower one may exist. Moves between sites, of the spectators too, are taken to be faster than the step.", "known_errors": ["Against 15 barriers of small molecules on Ru, Rh, Ir and NiAl, derived from measurements (three are those of functionals that match molecular beams, one of them RPBE), the mean absolute error was 0.41 eV (46% of the mean size) in rev-vdW-DF2, 0.50 (55%) in r²SCAN+rVV10, 0.35 (39%) in optB88-vdW and 0.16 (18%) in RPBE. On average rev-vdW-DF2 put the 7 from the gas 0.56 eV (77%) too low, the 5 splittings on the surface 0.29 eV (31%) too low and the 3 recombinations 0.28 eV (22%) too high. In rev-vdW-DF2, 29 differences between them of over 0.2 eV (0.87 on average) were 58% off, and 86% had the right sign. So rev-vdW-DF2 missed our pass mark (0.2 eV and 25%, with differences under 50% off and 85% right in sign). RPBE met it. Trends between faces are barely tested. No measured case had a halogen, a precursor or a large ligand, or was on Mo or a silicide.", "That check is of clean faces. Among spectators only two values were checked, water's binding among O on Ru and CO's barrier to burning among O on Rh (with 0.44 of a layer, against the measured 0.5), and the mean absolute error was 0.18 eV (20% of the mean size) in rev-vdW-DF2, 0.33 (37%) in r²SCAN+rVV10, 0.18 (21%) in optB88-vdW and 0.27 (30%) in RPBE. These are too few for a pass.", "A lower arrangement may exist. A fragment that is no step's reactant has seldom had such a start.", "Of 161 random states and tops on covered faces, a search twice as long from another seed found one lower by over 0.1 eV for 29 (18%), by 1.12 eV at most, and only a higher one for 25. It found one for 1 of the 2 that had none.", "In 14 random cases with no spin in the narrower cells, VASP's r²SCAN+rVV10 gave the saddles' heights over their two ends within 0.008 eV of this program's on average (1.0% of their mean size), and 0.04 eV at worst."], "outcome": "The top is a saddle that was converged on DFT's forces, with a negative curvature along its mode. DFT relaxations from its two sides gave the structures before and after it. Those could stop at 0.05 eV/Å, so either may be a shelf and no true minimum.", "top_above_the_reactants_eV": {"covered": {"rev-vdW-DF2": 1.32, "r²SCAN+rVV10": 1.51, "optB88-vdW": 1.24, "RPBE": 2.04, "range": "0.80 eV, 52% of their mean size (0.27 eV without RPBE)"}, "clean": {"rev-vdW-DF2": 0.49, "r²SCAN+rVV10": 0.58, "optB88-vdW": 0.54, "RPBE": 0.78}}, "top_above_the_free_molecule_eV": {"covered": {"rev-vdW-DF2": 1.01, "r²SCAN+rVV10": 1.18, "optB88-vdW": 0.8, "RPBE": 2.21, "range": "1.41 eV, 108% of their mean size (0.38 eV without RPBE)", "signs": "agree"}, "clean": {"rev-vdW-DF2": 0.08, "r²SCAN+rVV10": 0.16, "optB88-vdW": 0.02, "RPBE": 1.01}}, "rates": {"about": "By transition-state theory, at kT/h over the highest in free energy of the top and the two sides, with no tunnelling, diffusion or count of equivalent paths. Where two fragments meet, a constant is per site, and is to be multiplied by both coverages. The adsorbate's atoms vibrate harmonically on a rigid slab, with imaginary modes and those under 50 cm⁻¹ raised to that, which understates the entropy of what is loosely bound. They leave out the layer's own vibrations and the entropy of its arrangements. The products apart have no energy here, so no rise to them is counted.", "°C": [200, 300, 400], "forward": {"rev-vdW-DF2_zero_point_change_to_the_top_eV": -0.05, "rev-vdW-DF2_prefactor_over_the_top_at_300_°C_per_s": "1.1e+13", "log10_rate_constant_per_s": {"rev-vdW-DF2": [-0.6, 1.9, 3.6], "r²SCAN+rVV10": [-2.5, 0.2, 2.2], "optB88-vdW": [0.3, 2.6, 4.2], "RPBE": [-8.2, -4.4, -1.8], "range": [8.5, 7.0, 6.0], "range_without_RPBE": [2.8, 2.4, 2.0]}}, "from_the_gas": {"about": "Of an ideal gas that is trapped at every collision, and then either leaves or takes this step, on 15 sites a nm². It assumes a free way to where the path begins, which may be a ready hole in the layer, so the real chance may be orders of magnitude lower.", "collisions_per_site_and_s_at_10_Pa": [6200.0, 5600.0, 5200.0], "log10_chance_per_collision_if_the_way_in_is_free": {"rev-vdW-DF2": [-13.6, -11.6, -10.1], "r²SCAN+rVV10": [-15.4, -13.0, -11.3], "optB88-vdW": [-11.3, -9.7, -8.5], "RPBE": [-26.4, -22.1, -19.1], "range": [15.1, 12.4, 10.6], "range_without_RPBE": [4.1, 3.3, 2.8]}}}, "in_rev-vdW-DF2": {"apart": {"SiCl4*": "it lies clear of the slab"}, "along_the_path": {"before": {"eV_against_the_top_on_the_structures_mesh": -0.84, "parting_Si2–Cl3_Å": 2.04, "bonded": "it lies clear of the slab"}, "top": {"eV_against_the_top_on_the_structures_mesh": 0.0, "parting_Si2–Cl3_Å": 2.37, "bonded": "Cl to 1 Si"}, "after": {"eV_against_the_top_on_the_structures_mesh": -0.46, "parting_Si2–Cl3_Å": 3.6, "bonded": "Cl to 1 Si"}}, "at_the_top": {"bonds_to_the_slab_Å": {"Cl3–Si(s)": [2.54]}, "own_bonds_Å": {"Cl1–Si2": 2.09, "Si2–Cl3": 2.37, "Si2–Cl4": 2.1, "Si2–Cl5": 2.11}, "bader_charge_e": -0.57, "bader_charges_e": {"Cl1": -0.72, "Si2": 2.19, "Cl3": -0.59, "Cl4": -0.72, "Cl5": -0.73}, "work_function_eV": {"the_layer_alone": 3.16, "with_it": 4.11}, "wavenumbers_cm-1": "152i 16 21 26 46 53 65 132 143 153 180 221 417 491 512", "to_the_nearest_spectators_Å": ["Cl3–H(l) 2.55", "Cl3–H(l) 2.71", "Cl3–H(l) 2.79"], "structure_Å": "Cl1 0.00 0.00 6.31; Si2 0.21 -1.40 4.77; Cl3 -0.23 -0.57 2.60; Cl4 -1.03 -3.03 5.22; Cl5 2.19 -2.14 4.87; Si(s) -0.76 0.24 0.26; H(l) -0.81 1.90 2.75; H(l) -2.67 -1.75 2.66; H(l) 2.10 0.41 1.42"}}, "notes": ["In RPBE the reactant lies above the free molecule at this structure, so barriers and rates from that state mean little there."], "doubts": ["Some of these results are doubtful; see the notes after them."], "notes_on_the_results": {"doubts": ["The top, with the layer, moves an atom of the slab by about 0.86 Å, so it doesn't simply lie on the face as that was cut.", "Past the top one product has yet to bond to the surface. DFT didn't follow the rest of the way, so the barrier may be too low."]}, "run_times": ["a search for a fragment's layers with the learned potential PET-MAD (197 atoms): 11,168 s on 16 vCPUs (AMD EPYC).", "anneals by molecular dynamics, and relaxations with a learned potential, and not DFT (137 atoms): 53 s on one shared H100.", "relaxations with a learned potential, and not DFT (137 atoms): 2 s on one shared H100.", "rev-vdW-DF2 relaxation of a slab in our DFT code, 5 runs (137 atoms): 429 to 1,023 s each on 16 vCPUs (AMD EPYC, Intel Xeon).", "rev-vdW-DF2 single point on a slab in our DFT code, with a search for lower electronic states, 4 runs (137 to 142 atoms): 79 to 939 s each on 16 vCPUs (AMD EPYC, Intel Xeon).", "a search for a fragment's poses with the learned potential PET-MAD (92 atoms): 596 s on 16 vCPUs (AMD EPYC).", "a search for a step's saddles with the learned potential PET-MAD, 2 runs (92 to 142 atoms): 1,840 to 4,488 s each on 16 vCPUs (AMD EPYC).", "a search for a fragment's poses among spectators with the learned potential PET-MAD (142 atoms): 1,045 s on 16 vCPUs (Intel Xeon).", "rev-vdW-DF2 search for a saddle and its ends in our DFT code, with the learned potential PET-MAD choosing the steps (142 atoms): 2,722 s on 16 vCPUs (Intel Xeon).", "r²SCAN+rVV10 single point on a slab in our DFT code, with a search for lower electronic states, 2 runs (137 to 142 atoms): 271 to 496 s each on 16 vCPUs (AMD EPYC, Intel Xeon).", "optB88-vdW single point on a slab in our DFT code, with a search for lower electronic states, 2 runs (137 to 142 atoms): 158 to 200 s each on 16 vCPUs (Intel Xeon).", "RPBE single point on a slab in our DFT code, with a search for lower electronic states, 2 runs (137 to 142 atoms): 55 to 253 s each on 16 vCPUs (AMD EPYC, Intel Xeon).", "rev-vdW-DF2 force constants of an adsorbate by finite differences in our DFT code (142 atoms): 1,303 s on 16 vCPUs (Intel Xeon)."]}